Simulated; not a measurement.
{"formula": "CaSnO3", "space_group": "R-3", "property": "point defect", "of": {"defect": "Cr on Sn's site"}, "method": {"name": "r²SCAN supercell at one k-point, searched from several starting structures in PBEsol, relaxed in VASP, given its energies by single points in our DFT code, corrected for its size, and set against HSE06's band edges", "program": "VASP 6.6.1 for the supercells' structures, with our DFT code for their energies, our DFT code for the band edges and the permittivity, and pydefect 0.10.1 for the correction", "known_error": "Twenty-nine levels of Ti to Cu, nearly all in tetrahedral semiconductors, were 0.2 eV from measured ones on average, but both in gaps of over 3.5 eV were 0.8 too high; formation energies were 0.5 eV off for Schottky and Frenkel pairs, nearly all in halides, and a like calculation of neutral oxygen vacancies was 0.8 eV off. All those tests but the oxygen vacancies' had VASP's energies for the supercells, and not our DFT code's. The cells weren't relaxed again in our DFT code, which would usually change the energies only slightly. A capture's relaxation and emission peak are more sensitive to that."}, "notes": ["The remaining notes are on the crystal's structure and ground state.", "A real form can lie above another if it is made at high pressure or temperature. DFT can also misrank two forms, as r²SCAN puts rutile above anatase, and hcp Co above bcc.", "The gap in r²SCAN is typically 20 to 30% too narrow, by our tests."], "caution": "Some of these results are doubtful; see the notes after them.", "structure": {"cell": {"a": 5.502, "c": 15.3}, "sites": [["Ca", "6c", 0, 0, 0.1376], ["Sn", "6c", 0, 0, 0.3456], ["O", "18f", 0.0195, 0.3885, 0.924]], "relaxed_in": "r²SCAN", "starting_structure": "a measured one from the Crystallography Open Database"}, "values": {"host_band_gap_eV": 4.79, "stable_charges": [2, 1, 0, -1], "transition_levels": [{"charges": "+2/+1", "above_valence_band_eV": 1.21, "below_conduction_band_eV": 3.58}, {"charges": "+1/0", "above_valence_band_eV": 1.91, "below_conduction_band_eV": 2.88}, {"charges": "0/-1", "above_valence_band_eV": 2.91, "below_conduction_band_eV": 1.89}], "formation_energy_with_fermi_level_at_valence_band_top_eV": {"+2": -2.11, "+1": -0.9, "0": 1.01, "-1": 3.92}, "formation_energy_with_fermi_level_in_mid_gap_eV": 1.01, "growth_for_these_energies": {"favours_the_defect": "most", "chemical_potentials_from_elements_at_0_K_eV": {"Cr": -3.91, "Sn": -2.69}, "in_equilibrium_with": ["solid Ca₂SnO₄ from the Materials Project", "solid CaCrO₄ from the Materials Project", "solid CaCr₂O₄ from the Materials Project"]}, "unpaired_electrons": {"+2": 0, "+1": 1, "0": 2, "-1": 3}, "capture_of_a_carrier": {"charge_before": 1, "captures": "electron", "zero_phonon_line_eV": 2.88, "relaxation_energy_eV": 1.07, "mean_phonon_energy_meV": 75, "huang_rhys_factor": null, "classical_barrier_to_nonradiative_capture_eV": null, "emission_peak_if_radiative_eV": 1.81, "emission_width_at_300_K_eV": 0.71}}, "ground_state": {"method": "r²SCAN", "program": "our DFT code", "energy_above_hull_meV_per_atom": 13, "magnetic_order": "none"}, "notes_on_the_results": {"notes": ["Charges from +2 to −2 were calculated, in a supercell of 60 atoms whose images lie 9.8 Å apart. There, at one mean-value k-point, away from Γ, VASP relaxed 29 defect structures with PBEsol, and then, with r²SCAN, the best at each charge that the defect held. A relaxation stops, often at its first step in the second functional, once it is predicted to gain under 4 meV more in the first or 8 meV in the second, and that gain is counted. One that runs out of steps may have up to 50 meV left. The size correction (after Kumagai and Oba) uses a static permittivity of 10.1.", "Aligned by the mean electrostatic potential, HSE06's valence-band top lies 0.77 eV below r²SCAN's, and its conduction-band bottom 0.23 eV above r²SCAN's, whose gap is 3.80 eV with the supercell's settings. These values leave out spin–orbit coupling, which hardly changes the ground state's gap. Unless it is said below, a deep level stays put while those edges move, so its depth changes by that edge's shift.", "The formation energies and levels are from single points in our DFT code with r²SCAN, at the same k-point, on the structures that VASP relaxed: the perfect cell's and the defect's at charges of +2, +1, 0, −1 and −2. The elements' energies are our DFT code's too, as the chemical potentials are. The structures, the spins, the orbitals that decide which states count and the relaxation that follows a capture are VASP's. So are r²SCAN's own gap and band edges above.", "At a charge of +2, it has 6 O at 1.72 to 2.02 Å, where Sn had 6 O at 2.06 to 2.12 Å. At a charge of +1, with one unpaired electron and 81% of the atoms' spin on one Cr, it has 6 O at 1.73 to 2.10 Å, where Sn had 6 O at 2.06 to 2.12 Å. At a charge of 0, with two unpaired electrons and 91% of the atoms' spin on one Cr, it has 6 O at 1.84 to 2.10 Å, where Sn had 6 O at 2.06 to 2.12 Å. At a charge of −1, with three unpaired electrons and 97% of the atoms' spin on one Cr, it has 6 O at 2.01 to 2.04 Å, where Sn had 6 O at 2.06 to 2.12 Å.", "At a charge of +1 the defect can capture an electron from the conduction-band bottom, which frees 2.88 eV. The atoms then move, by 1.8 amu^½ Å in mass-weighted distance, and give 1.07 eV to phonons, so the emission peaks at 1.81 eV. Of that relaxation, 0.38 eV is the correction for the cell's size, mostly for the ions' polarisation beyond it. The motion and its forces are only those within the cell. By the forces that set off that motion, the phonons' mean energy is 75 meV. That makes the band 0.67 eV wide at half its height in the cold, and 0.71 eV at 300 K. The classical barrier to capture and the Huang–Rhys factor are too sensitive to the small forces that were left on the initial structure to be given. Any error in HSE06's gap passes into these energies. Stiff modes rule the phonons' mean energy, so a Huang–Rhys factor made from it would be a lower bound. This isn't the light of a transition within Cr's own d or f shells, which wasn't calculated. In our tests in GaN, this method's emission peaks were 0.15 to 0.9 eV too low.", "At a charge of 0 and −2 at least one starting structure didn't settle, or rearranged the whole cell, and is left out. Where Cr has a partly filled d or f shell, its levels are less sure, since r²SCAN misplaces such a shell.", "With the Fermi level at the valence-band top, the formation energy is 12.37 eV at a charge of −2. By these runs that charge is never stable, and in a larger cell the defect may not keep it.", "O₂ is taken as no richer than at 1000 K and 1 bar, and all else is at 0 K. With the Fermi level less than 1.06 eV above the valence-band top, or less than 0.87 eV below the conduction-band bottom, its energy is below zero, so it would form until it had pushed the Fermi level back.", "Only the nearest neighbours are listed, so longer bonds may be left out. HSE06 often makes so wide a gap too narrow, by a few tenths of an eV or, in the widest, by over 2 eV, so levels may lie further from one edge or both than is given, and one just inside the true gap may be missed. The edges' error also passes into the formation energies of charged states, and of those with a shallow or localised carrier.", "The remaining notes are on the crystal's structure and ground state.", "The crystal lies 13 meV per atom above another structure of this formula, a measured one (COD 9015404) in space group Pnma."]}, "run_times": {"this_property": ["Our DFT code, HSE06 single point with band energies (10 atoms, 50 k-points, bands at 2 k-points): 24 s on 16 vCPUs (AMD EPYC).", "Our DFT code, r²SCAN single point with band energies (10 atoms, 196 k-points, bands at 4 k-points): 8 s on 4 vCPUs (AMD EPYC).", "Our DFT code, r²SCAN DFPT Γ-point phonons, permittivity and Born charges with their ground state (10 atoms, 4×4×4 k-mesh, further k-points of its own for the field's response): 13 s on 16 vCPUs (AMD EPYC).", "pydefect, finite-size charge corrections, 21 runs: 1 to 3 s each on 4 vCPUs (AMD EPYC), summing to 43 s.", "Our DFT code, r²SCAN single point, 6 runs (60 atoms, 1 k-point): from 41 s to 79 s (spin-polarised, charged cell) on 4 vCPUs (Intel Xeon), summing to 6.3 min.", "Its runs, timed or not, include those on the perfect crystal, and any on an element, but not those behind its hull of competing phases."]}}